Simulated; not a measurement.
{"subject": "Diffusion of one Hf adatom on Mo(100)", "series": ["Adatoms on Mo(100), in which the adatom changes", "Hf adatoms on metals' bcc (100) faces, in which the substrate's metal changes"], "substrate": "The cell has Mo₉₆ and one adatom, in 12.52 × 12.52 Å at 90°, and is 23.3 Å high. It was cut from the bcc crystal (a = 3.130 Å in PBEsol), and its lowest 32 atoms are held. The clean slab was relaxed in each semilocal method, also from one random shake, which found nothing lower by over 0.02 eV. No other reconstruction was tried, whatever the real face does.", "method": {"PBEsol": "Plane-wave PAW in the DFT code, with a cutoff of 420 eV (the middle of a smooth one), 3 × 3 k-points centred on Γ, Gaussian smearing of 0.15 eV extrapolated to zero, and a dipole correction. Sites and saddles were run without spin, unless a test of each found a lower magnetic state. Each site and saddle is converged to 0.03 eV/Å on DFT's own forces, and each saddle's DFT curvature along its path is negative or nearly zero, unless a doubt says otherwise. Forces had an SCF tolerance of 1e-6 eV an atom, which is looser than the default. Each energy had the default, and the program's search for lower electronic states. In a magnetic slab that search keeps the order of the slab's moments.", "r²SCAN+rVV10": "Converged in the same way at its own lattice constant (+0.4%), with a cutoff of 450 eV. Its points began at PBEsol's, and it had no search of its own for other sites or paths.", "RPBE": "Converged in the same way at its own lattice constant (+1.4%), with a cutoff of 420 eV. PBEsol's points didn't give its barriers, so it had a search of its own, from those paths.", "search": "The learned potential PET-MAD-S v1.6.0 and then PET-OMat-S v1.0.0, corrected to this case's 80 PBEsol points, proposed the structures. From 9 unlike places it found 4 sites and traced 7 paths between sites, and 6 exchanges with one surface atom, of which DFT followed the lowest if it came within about 0.6 eV of the hops. Every energy here is DFT's, but which sites a saddle joins, and the stability of each point in other directions, rest on that corrected potential.", "left_out": "The energies have no zero-point or thermal part, and no spin–orbit coupling. The cell is neutral, and the surface has no defects but those named."}, "known_errors": ["Against 87 measured barriers on flat faces, mostly of metals, r²SCAN+rVV10's median error is 26% (0.08 eV), more often too high than too low, which misses our mark of 20%. Between cases that share an adatom or a substrate and differ by over 0.1 eV, it has the right order in 169 of 186 pairs, with a mean error of 47% of the mean difference. The measurements have errors too, and those of different laboratories sometimes differ severalfold. On the 67 that all three have, the median errors are 25% in r²SCAN+rVV10, 26% in PBEsol and 19% in RPBE.", "Against 26 measured adsorption energies of metal atoms, nearly all on metals, r²SCAN+rVV10's median error is 26% (0.53 eV; always guessing the measured median gives 15%), and it binds too strongly in 21. That misses our mark of 10%.", "A harder search from other starts, begun on another potential, was made for 24 random cases of this sort. It changed none of 31 barriers by over 0.03 eV, and 2 more had a value in only one of the searches. Rearranged structures are only met by chance, and it met one over 0.1 eV below the usual search's lowest in 1 of those cases. In one its lowest site was 1.6 eV (20%) higher.", "In 15 random cases on flat metals, two more layers with a finer k-mesh and more vacuum changed barriers by a mean of 0.01 eV (2% of their mean size) and at most 0.03 eV, and adsorption energies by a mean of 0.04 eV (1% or less of their mean size) and at most 0.14 eV. In 1 case the larger cell gave no barrier. In one more the two cells' lowest sites were unlike structures, 2.8 eV apart.", "In 11 random cases on flat metals, a wider cell changed barriers by a mean of 0.01 eV (3% of their mean size) and at most 0.07 eV, and adsorption energies by a mean of 0.04 eV (1% of their mean size) and at most 0.11 eV. In one more the two cells' lowest sites were unlike structures, 1.1 eV apart."], "meanings": "An adsorption energy is from the clean slab and the free atom, and is negative where the atom binds. A barrier for hopping is the highest saddle on the lowest route that was found from the adatom's lowest site to a copy of it, less that site's energy. A structure counts as rearranged, and not as a site, if an atom of the slab has left its place, or if the adatom lies over 2 Å below where it would touch the slab from above (by covalent radii). In an exchange the adatom takes a surface atom's place, and that atom becomes the adatom. Its barrier also counts from the lowest site.", "doubts": ["Some of these results are doubtful; see the notes after them."], "energies_eV": {"barrier for hopping, in the easiest direction": {"PBEsol": 0.978, "r²SCAN+rVV10": 0.876, "RPBE": 0.955}, "barrier for exchange with a surface atom": {"PBEsol": 1.545, "r²SCAN+rVV10": 1.49, "RPBE": 1.484}, "adsorption energy": {"PBEsol": -7.662, "r²SCAN+rVV10": -6.915, "RPBE": -6.265}}, "agreement_between_methods": ["The barrier for hopping spans 0.102 eV among these 3 methods, or 11% of their mean size.", "The adsorption energy spans 1.397 eV among these 3 methods, or 20% of their mean size.", "Of the easiest hop and exchange, the easiest hop is lower in PBEsol, r²SCAN+rVV10 and RPBE.", "They agree on the sign of each energy that more than one of them gives."], "rates_per_second": {"about": "At 25, 100, 250 and 400 °C, for crossing one copy of that saddle from the site that its barrier counts from, by transition-state theory with no tunnelling or recrossing. Every method takes PBEsol's prefactors, which treat the adatom alone, on a held slab, as a quantum harmonic oscillator. The prefactors haven't been checked against measurements, and an error of 0.1 eV in a barrier changes a rate 49-fold at 25 °C and 5.6-fold at 400 °C.", "hopping, in the easiest direction": {"prefactor": "2.3e12, 2.3e12, 2.3e12, 2.3e12 (from vibrations of 2.6, 2.7 and 4.2 THz at the site, and 3.4 and 3.7 THz across the saddle)", "PBEsol": "6.8e-5, 1.4e-1, 8.7e2, 1.1e5", "r²SCAN+rVV10": "3.6e-3, 3.4e0, 8.3e3, 6.3e5", "RPBE": "1.7e-4, 2.9e-1, 1.4e3, 1.6e5", "fastest_over_slowest": "53, 24, 9.6, 5.8"}, "exchange with a surface atom": {"prefactor": "2.3e12, 2.3e12, 2.3e12, 2.3e12 (assumed to be that for hopping in the easiest direction, so these rates may be tenfold off or more)", "PBEsol": "1.8e-14, 3.1e-9, 3.0e-3, 6.2e0", "r²SCAN+rVV10": "1.5e-13, 1.7e-8, 1.0e-2, 1.6e1", "RPBE": "1.9e-13, 2.1e-8, 1.2e-2, 1.8e1", "fastest_over_slowest": "11, 6.7, 3.9, 2.9"}}, "routes_in_PBEsol": {"barrier for hopping, in the easiest direction": "Routes of this height span the whole plane. On the corrected potential one of them has 2 moves, of 3.1 and 3.1 Å, and advances by (-3.1, 3.1) Å.", "barrier for exchange with a surface atom": "On the corrected potential the Mo atom that is pushed out ends 4.7 Å from where the adatom was."}, "sites_and_saddles_in_PBEsol": {"lowest site": {"place": "0.2 Å from a fourfold hollow", "nearest_neighbours_A": "1 Mo at 2.68, 3 Mo at 2.69, 1 Mo at 3.00", "height_over_the_clean_slab's_outermost_atom_A": 1.56, "most_displaced_atom_of_the_slab": "Mo, by 0.41 Å", "adatom's_Bader_charge_e": 0.48, "adatom's_Hirshfeld_moment_muB": 0.0, "change_in_the_work_function_eV": -0.33, "atoms_around_the_adatom_A": "Hf 0.00 0.00 0.00; Mo 1.55 1.55 -1.55; Mo -1.55 -1.55 -1.55; Mo 1.55 -1.56 -1.54; Mo -1.56 1.56 -1.54; Mo -0.01 0.00 -3.00"}, "saddle of the hop": {"energy_over_the_lowest_site_eV": 0.978, "place": "0.3 Å from a bridge", "nearest_neighbours_A": "2 Mo at 2.45", "height_over_the_clean_slab's_outermost_atom_A": 1.28, "most_displaced_atom_of_the_slab": "Mo, by 0.52 Å", "adatom's_Bader_charge_e": 0.63, "adatom's_Hirshfeld_moment_muB": 0.0, "change_in_the_work_function_eV": -0.16, "adatom's_rough_share_of_the_motion_along_the_path": 0.9, "atoms_around_the_adatom_A": "Hf 0.00 0.00 0.00; Mo -0.29 2.17 -1.10; Mo -0.29 -2.17 -1.10; Mo 1.23 0.00 -2.67; Mo -1.82 0.00 -2.59; Mo 2.60 -1.50 -1.25; Mo 2.60 1.50 -1.25; Mo -3.25 -1.51 -1.27; Mo -3.26 1.51 -1.27"}, "saddle of the exchange": {"energy_over_the_lowest_site_eV": 1.545, "nearest_neighbours_A": "1 Mo at 2.65, 1 Mo at 2.69, 1 Mo at 2.76, 1 Mo at 2.77, 1 Mo at 2.91", "height_over_the_clean_slab's_outermost_atom_A": 1.02, "most_displaced_atom_of_the_slab": "Mo, by 0.95 Å, with its neighbours 1 Mo at 2.32, 2 Mo at 2.66, 1 Hf at 2.69 Å", "adatom's_Bader_charge_e": 0.63, "adatom's_Hirshfeld_moment_muB": 0.0, "change_in_the_work_function_eV": -0.03, "adatom's_rough_share_of_the_motion_along_the_path": 0.27, "atoms_around_the_adatom_A": "Hf 0.00 0.00 0.00; Mo -0.54 -0.52 -2.54; Mo 1.84 1.86 -0.63; Mo 1.23 -2.28 -0.95; Mo -2.29 1.24 -0.95; Mo -1.93 -1.92 -1.02; Mo 2.58 -0.41 -2.35; Mo -0.43 2.59 -2.35"}, "end of the exchange": {"nearest_neighbours_A": "1 Mo at 2.74, 1 Mo at 2.85, 2 Mo at 2.86, 1 Mo at 2.89, 2 Mo at 3.07, 2 Mo at 3.17", "height_over_the_clean_slab's_outermost_atom_A": 0.36, "most_displaced_atom_of_the_slab": "Mo, by 2.71 Å, with its neighbours 1 Mo at 2.39, 1 Mo at 2.51, 1 Mo at 2.52, 1 Hf at 2.74 Å", "place": "in the place of the atom that it pushed out", "adatom's_Bader_charge_e": 0.99, "adatom's_Hirshfeld_moment_muB": 0.0, "change_in_the_work_function_eV": -0.22, "atoms_around_the_adatom_A": "Hf 0.00 0.00 0.00; Mo 1.77 1.77 1.11; Mo -1.58 -1.58 -1.78; Mo 1.59 -1.57 -1.79; Mo -1.57 1.59 -1.79; Mo 1.58 1.58 -1.83; Mo 3.05 0.14 -0.31; Mo 0.14 3.05 -0.31; Mo -3.14 0.07 -0.42; Mo 0.07 -3.14 -0.42; Mo 0.01 0.01 -3.33"}, "other site 1": {"energy_over_the_lowest_site_eV": 0.001, "place": "0.2 Å from a fourfold hollow", "nearest_neighbours_A": "2 Mo at 2.68, 2 Mo at 2.69, 1 Mo at 3.00", "height_over_the_clean_slab's_outermost_atom_A": 1.56, "most_displaced_atom_of_the_slab": "Mo, by 0.23 Å", "adatom's_Bader_charge_e": 0.48, "adatom's_Hirshfeld_moment_muB": 0.0, "change_in_the_work_function_eV": -0.33, "atoms_around_the_adatom_A": "Hf 0.00 0.00 0.00; Mo -1.54 -1.54 -1.55; Mo 1.55 1.55 -1.55; Mo 1.56 -1.56 -1.54; Mo -1.56 1.56 -1.54; Mo 0.00 0.01 -3.00"}, "other site 2": {"energy_over_the_lowest_site_eV": 0.972, "nearest_neighbours_A": "2 Mo at 2.44", "height_over_the_clean_slab's_outermost_atom_A": 1.24, "most_displaced_atom_of_the_slab": "Mo, by 0.81 Å", "adatom's_Bader_charge_e": 0.64, "adatom's_Hirshfeld_moment_muB": 0.0, "change_in_the_work_function_eV": -0.14, "atoms_around_the_adatom_A": "Hf 0.00 0.00 0.00; Mo -2.20 0.00 -1.05; Mo 2.20 0.00 -1.05; Mo 0.00 -1.52 -2.59; Mo 0.00 1.52 -2.59; Mo -1.50 2.91 -1.21; Mo 1.50 -2.91 -1.21; Mo -1.50 -2.92 -1.22; Mo 1.50 2.92 -1.22"}, "other site 3": {"energy_over_the_lowest_site_eV": 0.973, "place": "a bridge", "nearest_neighbours_A": "2 Mo at 2.44", "height_over_the_clean_slab's_outermost_atom_A": 1.23, "most_displaced_atom_of_the_slab": "Mo, by 0.55 Å", "adatom's_Bader_charge_e": 0.64, "adatom's_Hirshfeld_moment_muB": 0.0, "change_in_the_work_function_eV": -0.14, "atoms_around_the_adatom_A": "Hf 0.00 0.00 0.00; Mo -2.20 0.00 -1.04; Mo 2.20 0.01 -1.04; Mo 0.00 -1.52 -2.59; Mo 0.00 1.53 -2.59; Mo 1.50 -2.92 -1.21; Mo -1.50 2.92 -1.21; Mo -1.50 -2.92 -1.22; Mo 1.50 2.93 -1.21"}}, "in_the_other_searches": {"RPBE": {"lowest site": {"place": "0.2 Å from a fourfold hollow", "nearest_neighbours_A": "1 Mo at 2.72, 3 Mo at 2.74, 1 Mo at 3.06", "size_of_the_adatom's_moment_muB": 0.0}, "saddle of the easiest hop": {"nearest_neighbours_A": "2 Mo at 2.49", "size_of_the_adatom's_moment_muB": 0.0}}}, "clean_surface": {"work_function_eV": {"PBEsol": 4.1, "r²SCAN+rVV10": 4.1, "RPBE": 3.81}, "top_layer's_d_band_centre_from_the_Fermi_level_eV": {"PBEsol": {"Mo": -0.02}}, "largest_Hirshfeld_moment_of_an_atom_muB": {"PBEsol": 0.0, "r²SCAN+rVV10": 0.69, "RPBE": 0.0}}, "free_atom": {"moment_muB": {"PBEsol": 2.0, "r²SCAN+rVV10": 2.0, "RPBE": 2.0}}, "notes_on_the_results": {"doubts": ["At the lowest site an atom far from the adatom has moved by 0.4 Å, so its energy probably depends on the cell's size.", "The clean slab is magnetic in r²SCAN+rVV10 (up to 0.69 μB on an atom), but not in PBEsol and RPBE. That magnetism may be an error of the functional, which its values then carry."]}, "run_times": ["r²SCAN+rVV10 relaxation of a bulk metal in the DFT code (1 atoms): 9 s on 8 vCPUs (AMD EPYC).", "r²SCAN+rVV10 relaxation of a clean slab (96 atoms): 3,451 s on 16 vCPUs (AMD EPYC).", "PBEsol relaxation of a bulk metal in the DFT code (1 atoms): 7 s on 8 vCPUs (AMD EPYC).", "PBEsol relaxation of a clean slab, 2 runs (96 atoms): 278 to 531 s each on 16 vCPUs (AMD EPYC).", "search for sites and paths on the learned potential PET-MAD-S v1.6.0 (97 atoms): 727 s on 8 vCPUs (AMD EPYC).", "PBEsol single points that steer the search in the DFT code, 10 runs (97 atoms): 10 to 23 s each on one H100.", "search for sites and paths on the learned potential PET-OMat-S v1.0.0, corrected to the DFT points so far, 14 runs (97 atoms): 380 to 1,358 s each on 8 vCPUs (AMD EPYC, Intel Xeon).", "search for sites and paths on the learned potential PET-OMat-S v1.0.0, corrected to the DFT points so far (97 atoms): 541 s on 16 vCPUs (Intel Xeon).", "PBEsol points that settle a minimum, and its search for lower states, in the DFT code, 6 runs (97 atoms): 46 to 73 s each on one H100.", "PBEsol points that settle a saddle, and its search for lower states, in the DFT code, 6 runs (97 atoms): 50 to 434 s each on one H100.", "PBEsol single point of a clean slab, with the search for lower states, in the DFT code (96 atoms): 424 s on 16 vCPUs (AMD EPYC).", "PBEsol states of a free atom in the DFT code (1 atoms): 22 s on 8 vCPUs (AMD EPYC).", "PBEsol single points for the adatom's vibrations in the DFT code, 3 runs (97 atoms): 24 to 35 s each on one H100.", "r²SCAN+rVV10 single point of a clean slab, with the search for lower states, in the DFT code (96 atoms): 1,305 s on 16 vCPUs (AMD EPYC).", "r²SCAN+rVV10 states of a free atom in the DFT code (1 atoms): 61 s on 8 vCPUs (AMD EPYC).", "r²SCAN+rVV10 points that settle a saddle, and its search for lower states, in the DFT code, 3 runs (97 atoms): 130 to 343 s each on one H100.", "r²SCAN+rVV10 points that settle a minimum, and its search for lower states, in the DFT code, 2 runs (97 atoms): 98 to 119 s each on one H100.", "RPBE relaxation of a bulk metal in the DFT code (1 atoms): 7 s on 8 vCPUs (AMD EPYC).", "RPBE relaxation of a clean slab, 2 runs (96 atoms): 254 to 824 s each on 16 vCPUs (AMD EPYC).", "RPBE single point of a clean slab, with the search for lower states, in the DFT code (96 atoms): 613 s on 16 vCPUs (AMD EPYC).", "RPBE states of a free atom in the DFT code (1 atoms): 27 s on 8 vCPUs (AMD EPYC).", "RPBE points that settle a saddle, and its search for lower states, in the DFT code, 8 runs (97 atoms): 60 to 102 s each on one H100.", "RPBE points that settle a minimum, and its search for lower states, in the DFT code, 9 runs (97 atoms): 53 to 167 s each on one H100.", "RPBE single points that steer the search in the DFT code, 3 runs (97 atoms): 10 to 33 s each on one H100."]}